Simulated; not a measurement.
{"material": "amorphous Hf₅₂Si₂₆La₂₂ oxide", "family": "amorphous high-κ oxides", "design": {"base": "Hf", "second": "Si", "second_percent": 26, "third": "La", "third_percent": 22, "fourth": null, "fourth_percent": 0, "nitrogen": 0}, "nominal_atomic_percent": {"Hf": 17.99, "La": 7.61, "O": 65.4, "Si": 9.0}, "method": "One cell of this glass, which learned potentials quenched from the melt and DFT then relaxed. One cell's values scatter about the glass's. Springs kept the hot anions from pairing. So fast a quench leaves more disorder than a real glass has, and the composition may really crystallise or unmix. VASP then calculated the cells in r²SCAN+rVV10 at one k-point, without spin. A cell counts as relaxed if no force is over 0.15 eV/Å. A learned potential proposes how the ions follow a strain or a field, and directions in which it slides are pinned. That can leave one cell's modulus a fifth too high. The moduli are Voigt's averages, an upper bound. Neighbours are counted within 1.32 times the cation's usual distance to its three nearest anions, and their means are over the cations. The mean bond length averages each kind of bond's median. The formation energy is from the elements' crystals and molecules, whose runs had their own cutoff and k-meshes, with no correction. The electrons' responses are plain r²SCAN's. The spectrum is of independent electrons on a finer mesh, with the empty bands raised by HSE06's shift. Tauc's line is fitted where α is 30,000 to 200,000 per cm, and no gap is given where it ends well below the cells' lowest transitions. The index is at 633 nm, from ε∞ in a finite field, with that spectrum's dispersion.", "check_against_measurements": {"summary": "Against measurements on dense films and bulk glasses of oxides and oxynitrides, this method's mean error, and its root-mean-square error in a change, were: density 1% low and 5% (45 cases); Young's modulus 18% low and 21% (29 cases); index 1% high and 3% (34 cases); dielectric constant κ 3% low and 37% (76 cases); Tauc gap 13% low and 23% (31 cases, and 1 with no value). Over amorphous materials of all sorts, they were 1% high and 2% for 50 bond lengths, and 1% high and 13% for 53 coordination numbers. No formation energy or thermal conductivity was compared.", "properties": {"density": {"bar": "met", "least_change_taken_as_resolved": "12%"}, "Young's modulus": {"bar": "missed, with an error in a change of 21% (23% among films), against a bar of 11% and 64% for predicting no change", "least_change_taken_as_resolved": "26%"}, "refractive index": {"bar": "missed, with an error in a change of 4.1% among films, against a bar of 3.5% and 19% for predicting no change", "least_change_taken_as_resolved": "7%"}, "dielectric constant κ": {"bar": "missed, with an error in a change of 37% (45% among films), against a bar of 15% and 90% for predicting no change", "least_change_taken_as_resolved": "57%"}, "Tauc gap": {"bar": "missed, with an error in a change of 23%, against a bar of 9% and 39% for predicting no change", "least_change_taken_as_resolved": "26%"}, "mean bond length": {"bar": "missed, with an error in a change of 2.7% among films, against a bar of 2% and 22% for predicting no change", "least_change_taken_as_resolved": "4%"}, "mean coordination number": {"bar": "missed, with an error in a change of 13% (15% among films), against a bar of 10% and 69% for predicting no change", "least_change_taken_as_resolved": "17%"}}}, "atoms_in_the_cell": {"Hf": 18, "La": 8, "O": 66, "Si": 9}, "density_g_per_cm3": 7.135, "youngs_modulus_gpa": 115.342, "mean_coordination": 6.143, "mean_bond_length_angstrom": 2.16, "formation_energy_ev_per_atom": -3.565, "bulk_modulus_gpa": 107.833, "shear_modulus_gpa": 43.633, "failures": [], "structure_from_the_learned_potential": {"cubic_cell_side_angstrom": 10.975, "positions_angstrom": {"Hf": [[1.007, 7.4, 3.659], [9.439, 2.023, 10.91], [10.354, 9.974, 2.274], [1.739, 0.933, 0.265], [3.384, 3.733, 10.715], [10.313, 10.112, 9.376], [5.189, 5.966, 1.404], [4.715, 6.503, 8.975], [1.115, 0.949, 7.321], [8.113, 3.569, 2.413], [0.502, 4.402, 1.951], [2.779, 4.246, 7.323], [5.677, 0.211, 3.257], [7.464, 2.041, 5.269], [10.804, 1.709, 3.698], [6.124, 3.967, 7.216], [6.19, 10.89, 7.114], [10.467, 4.574, 5.393]], "La": [[4.626, 3.455, 3.784], [1.932, 7.747, 0.245], [4.981, 7.088, 5.558], [2.428, 10.397, 4.414], [4.875, 10.031, 10.715], [9.081, 6.834, 0.799], [1.289, 7.657, 7.335], [9.071, 9.446, 5.545]], "O": [[1.065, 4.92, 6.505], [6.449, 0.638, 10.022], [2.332, 10.112, 7.031], [8.21, 6.857, 8.764], [3.695, 5.998, 10.687], [6.447, 4.628, 2.427], [0.203, 5.567, 0.133], [6.036, 8.152, 9.47], [5.945, 6.046, 7.384], [4.424, 4.264, 8.736], [2.517, 2.289, 7.271], [0.167, 9.252, 4.06], [2.297, 7.77, 5.159], [9.517, 5.091, 2.362], [0.86, 0.925, 5.231], [6.235, 5.719, 10.598], [4.406, 6.73, 3.256], [9.024, 5.301, 6.595], [7.72, 1.842, 1.016], [2.581, 10.16, 0.362], [0.954, 0.5, 2.431], [10.559, 2.266, 7.149], [8.837, 8.637, 2.629], [1.637, 3.12, 0.82], [2.416, 8.584, 2.593], [7.465, 9.291, 7.592], [5.768, 3.147, 10.895], [6.581, 0.006, 5.098], [9.056, 1.136, 9.08], [10.434, 3.36, 9.865], [3.37, 1.759, 10.516], [8.253, 4.148, 0.311], [0.686, 3.595, 3.846], [4.185, 4.404, 5.91], [0.911, 0.635, 9.408], [0.027, 8.174, 1.531], [6.578, 3.869, 5.224], [7.239, 3.981, 8.89], [6.938, 7.151, 1.857], [10.635, 6.307, 4.565], [1.612, 5.977, 2.37], [4.442, 8.027, 1.149], [8.156, 2.977, 6.999], [4.009, 1.132, 3.889], [3.257, 6.376, 7.577], [6.705, 2.049, 3.367], [5.876, 1.868, 6.815], [4.531, 9.389, 3.65], [8.602, 9.053, 9.986], [4.002, 4.302, 1.603], [1.823, 4.417, 9.325], [10.105, 2.602, 1.795], [5.249, 0.938, 1.353], [6.589, 9.737, 2.168], [10.272, 0.142, 0.39], [9.385, 0.25, 3.621], [7.016, 8.134, 4.439], [0.511, 8.555, 9.542], [4.566, 10.851, 8.416], [10.601, 10.314, 7.432], [9.139, 2.985, 4.336], [9.916, 7.714, 6.991], [4.785, 9.291, 6.56], [8.39, 0.614, 6.625], [10.599, 5.815, 8.655], [3.466, 8.507, 8.894]], "Si": [[7.555, 8.365, 8.938], [0.267, 4.726, 9.701], [9.355, 6.377, 7.711], [6.902, 4.262, 10.383], [9.081, 1.795, 7.583], [3.978, 8.218, 2.695], [6.263, 1.609, 0.285], [7.239, 8.408, 2.855], [3.716, 9.657, 7.755]]}}, "structure_relaxed_by_dft": {"cubic_cell_side_angstrom": 10.945, "positions_angstrom": {"Hf": [[0.981, 7.369, 3.633], [9.416, 2.029, 10.884], [10.332, 9.941, 2.255], [1.723, 0.925, 0.278], [3.383, 3.699, 10.671], [10.295, 10.09, 9.344], [5.163, 5.935, 1.389], [4.71, 6.492, 8.955], [1.121, 0.959, 7.303], [8.089, 3.549, 2.425], [0.493, 4.386, 1.944], [2.787, 4.244, 7.295], [5.662, 0.198, 3.265], [7.435, 2.028, 5.257], [10.786, 1.7, 3.689], [6.125, 3.979, 7.179], [6.171, 10.885, 7.14], [10.417, 4.546, 5.393]], "La": [[4.603, 3.441, 3.765], [1.93, 7.711, 0.238], [4.968, 7.083, 5.533], [2.413, 10.344, 4.413], [4.843, 10.007, 10.708], [9.043, 6.804, 0.767], [1.274, 7.621, 7.281], [9.031, 9.44, 5.529]], "O": [[1.055, 4.891, 6.498], [6.444, 0.639, 9.963], [2.316, 10.083, 7.022], [8.19, 6.842, 8.786], [3.686, 5.966, 10.662], [6.423, 4.595, 2.396], [0.211, 5.544, 0.131], [6.022, 8.142, 9.486], [5.945, 6.059, 7.371], [4.426, 4.255, 8.701], [2.54, 2.283, 7.252], [0.146, 9.223, 4.054], [2.296, 7.751, 5.128], [9.498, 5.083, 2.368], [0.862, 0.925, 5.223], [6.228, 5.709, 10.564], [4.389, 6.687, 3.247], [8.965, 5.297, 6.583], [7.699, 1.836, 1.014], [2.553, 10.112, 0.359], [0.965, 0.503, 2.426], [10.541, 2.291, 7.114], [8.79, 8.645, 2.539], [1.622, 3.098, 0.806], [2.4, 8.56, 2.585], [7.455, 9.283, 7.608], [5.753, 3.139, 10.849], [6.562, 0.002, 5.105], [9.04, 1.147, 9.058], [10.404, 3.35, 9.81], [3.368, 1.727, 10.483], [8.245, 4.129, 0.316], [0.683, 3.587, 3.845], [4.191, 4.423, 5.878], [0.912, 0.635, 9.371], [0.034, 8.118, 1.562], [6.572, 3.876, 5.181], [7.237, 3.983, 8.856], [6.913, 7.107, 1.846], [10.603, 6.297, 4.595], [1.623, 5.946, 2.365], [4.417, 7.992, 1.144], [8.137, 2.988, 6.969], [3.992, 1.109, 3.872], [3.244, 6.358, 7.558], [6.688, 2.028, 3.358], [5.856, 1.883, 6.798], [4.525, 9.332, 3.669], [8.589, 9.037, 10.006], [3.986, 4.259, 1.589], [1.832, 4.411, 9.288], [10.079, 2.6, 1.796], [5.242, 0.935, 1.348], [6.517, 9.695, 2.124], [10.276, 0.146, 0.384], [9.355, 0.251, 3.59], [7.012, 8.129, 4.406], [0.514, 8.528, 9.499], [4.534, 10.838, 8.413], [10.563, 10.302, 7.399], [9.12, 2.969, 4.333], [9.861, 7.713, 6.989], [4.776, 9.267, 6.561], [8.364, 0.63, 6.617], [10.574, 5.804, 8.621], [3.464, 8.474, 8.887]], "Si": [[7.54, 8.356, 8.953], [0.274, 4.715, 9.661], [9.313, 6.367, 7.702], [6.895, 4.253, 10.351], [9.067, 1.814, 7.566], [3.959, 8.18, 2.693], [6.249, 1.601, 0.271], [7.207, 8.385, 2.816], [3.7, 9.631, 7.751]]}}, "run_times": ["melt and quench on the learned potential PET-MAD-S 1.6 (with VASP's single points, to correct its pressure), 6 runs (96 to 101 atoms): 4,659 to 8,753 s each on 4 vCPUs (AMD EPYC, Intel Xeon).", "r²SCAN+rVV10 relaxation in VASP, 6 runs (96 to 101 atoms): 465 to 3,992 s each on 16 vCPUs (AMD EPYC).", "r²SCAN response to a field in VASP, 4 runs (96 to 101 atoms): 1,265 to 2,604 s each on 16 vCPUs (AMD EPYC, Intel Xeon).", "r²SCAN+rVV10 force constants in VASP, 4 runs (96 to 101 atoms): 680 to 2,619 s each on 16 vCPUs (AMD EPYC, Intel Xeon).", "r²SCAN+rVV10 elastic constants in VASP, 6 runs (96 to 101 atoms): 1,608 to 3,398 s each on 16 vCPUs (AMD EPYC, Intel Xeon).", "HSE06 levels in VASP, 4 runs (96 to 101 atoms): 178 to 371 s each on 16 vCPUs (AMD EPYC, Intel Xeon).", "r²SCAN optical spectrum in VASP, 4 runs (96 to 101 atoms): 970 to 1,232 s each on 16 vCPUs (AMD EPYC, Intel Xeon)."]}